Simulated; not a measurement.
{"formula": "BaCa2MgNi", "space_group": "P4/mmm", "property": "optical response and colour of a metal", "method": {"name": "r²SCAN", "program": "dft", "known_error": "In our tests on 21 metals, its reflectance near 633 nm missed the measured one by 4 percentage points in the median, but by 19 to 28 in copper, TiN and AuAl₂, and in an earlier test by 38 in VN."}, "notes": ["The spectrum is that of independent particles, without local fields or spin–orbit coupling. The free electrons' damping isn't calculated, but taken as 0.1 eV. The transitions between bands are smeared by 0.1 eV, and their lifetimes, which would smooth peaks and dips, are left out.", "A reflectance is a flat surface's at normal incidence, and the colour is that of its mirror reflection in daylight. They and ε are means over polarisations. The film is free-standing and has that mean ε, and the sunlight is AM1.5G. The sphere is far smaller than the wavelength, and a value for a range is a mean over photon energy.", "These are the figures of the magnetic order that is given, and can change much with that order. The plasma energy and colour can be far off if the moments are false.", "The lowest plasmon is taken as the first energy at which ε₁ rises through zero with an ε₂ under 2, or under 5 if that zero is sharp. The strongest peak of energy loss can lie far higher. Over 8 eV ε₁ often grazes zero, so the plasmon can be many eV wide, and another zero could have counted. Its energy hasn't been tested against measurement.", "The remaining notes are on the crystal's structure and ground state.", "r²SCAN can give a metal moments that are too large, or that the real one lacks, and can choose the wrong order."], "structure": {"cell": {"a": 5.526, "c": 5.343}, "sites": [["Ba", "1a", 0, 0, 0], ["Ca", "2e", 0, 0.5, 0.5], ["Mg", "1c", 0.5, 0.5, 0], ["Ni", "1d", 0.5, 0.5, 0.5]], "relaxed_in": "r²SCAN", "starting_structure": "a calculated one from the Alexandria database"}, "values": {"unscreened_plasma_energy_of_free_electrons_eV": 2.99, "least_unscreened_plasma_energy_over_polarisations_eV": 2.88, "polarisation_of_plasmon_and_onset": "along c", "lowest_plasmon_eV": 8.81, "interband_onset_eV": null, "reflectance_percent": {"450 nm": 50, "550 nm": 54, "633 nm": 55, "650 nm": 55}, "permittivity_at_633_nm": {"ε1": -4.4, "ε2": 13}, "interband_ε2": {"0.5 eV": 29, "0.75 eV": 26, "1 eV": 23, "1.25 eV": 20, "1.5 eV": 17, "2 eV": 12, "3 eV": 6.1, "5 eV": 3.3}, "plasmonic_quality_−ε1/ε2_at_633_nm": 0.34, "colour_CIELAB": {"L*": 78, "a*": 1, "b*": 4, "C*": 4}, "sunlight_absorbed_by_an_opaque_piece_percent": 46, "daylight_through_a_10_nm_film_percent": 39, "width_of_hyperbolic_range_eV": 0.0, "absorption_of_a_small_sphere_in_water_um2_per_um3": {"400 to 700 nm": 32, "700 to 1350 nm": 7.5}, "mean_interband_ε2_from_800_to_2500_nm": 23}, "ground_state": {"method": "r²SCAN", "program": "dft", "energy_above_hull_meV_per_atom": 84, "magnetic_order": "ferromagnetic"}, "notes_on_the_results": {"notes": ["The free electrons' plasma energy is 2.99 eV (2.9 across c and 3.2 along c). The plasmon is given for light polarised along c, where the crystal conducts best. With the transitions between bands, the lowest plasmon lies at 8.81 eV, where that polarisation's ε₁ rises through zero and ε₂, with the free electrons' part, is 0.46.", "For light polarised along c, the ε₂ of the transitions between bands is already over 1 at 0.3 eV, the lowest energy that is looked at, so no onset is given. A clear window, in which it stays under 1 just above the plasmon, is looked for only where the plasmon lies under 5 eV.", "At 633 nm, depending on the polarisation, it reflects 53% across c and 60% along c, a contrast of 8 points by the unrounded values.", "The absorption of a small sphere of it in water has no strong, clear peak between 0.5 and 5 eV, but rises to 108 μm² per μm³ by 5 eV. The sphere's plasmon needs ε₁ near −3.5 and a small ε₂.", "From 0.99 eV to 1.37 eV, ε₁ is negative for one polarisation and positive for another, and that is the widest of several such stretches. But to count as hyperbolic it has to be larger in size than ε₂ in both, and no such range is 0.05 eV wide. Within that stretch it comes nearest at 1.20 eV, where ε is 1.6 + 19i across c and −7.3 + 23i along c."]}, "run_times": {"this_property": ["r²SCAN single point with independent-particle optics (5 atoms, 588 k-points, 294-point k-mesh for the optics, 95 bands, k·p interpolation between the k-points, spin-polarised): 57 s on 4 vCPUs (AMD EPYC)."]}}